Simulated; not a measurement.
{"formula": "Mg14NiCrO16", "space_group": "Pmmm", "property": "refractive index and optical absorption", "method": {"name": "r²SCAN+U by independent particles, moved to HSE06's gap, without excitons, local fields, phonons or spin–orbit coupling", "program": "dft", "known_error": "We have no test on magnets, and in our tests on 54 other crystals with direct gaps over 1.2 eV, it missed the refractive index measured below the gap by 3% on average."}, "notes": ["In a magnet one shift for all transitions is crude, and those within an ion's own shell, which colour many such crystals, are missing.", "The onsets share the error of HSE06's gap. In our tests on 44 magnetic insulators of 3d metals, HSE06 missed the measured gap, mostly an edge of absorption, by 0.7 eV on average, and was usually too wide.", "The remaining notes are on the crystal's structure and ground state.", "In our tests on oxides, the gap in r²SCAN with a U missed measured ones by 0.5 eV on average, and was about as often too wide as too narrow.", "r²SCAN+U can choose the wrong magnetic order, or give one to a crystal that really has none."], "caution": "Some of these results are doubtful; see the notes after them.", "structure": {"cell": {"a": 4.198, "b": 8.378, "c": 8.522}, "sites": [["Mg", "1a", 0, 0, 0], ["Mg", "1c", 0, 0, 0.5], ["Mg", "2o", 0.5, 0.2513, 0], ["Mg", "2p", 0.5, 0.2497, 0.5], ["Mg", "2s", 0.5, 0, 0.2494], ["Mg", "2t", 0.5, 0.5, 0.2446], ["Mg", "4u", 0, 0.2517, 0.2466], ["Ni", "1e", 0, 0.5, 0], ["Cr", "1g", 0, 0.5, 0.5], ["O", "1b", 0.5, 0, 0], ["O", "1d", 0.5, 0, 0.5], ["O", "1f", 0.5, 0.5, 0], ["O", "1h", 0.5, 0.5, 0.5], ["O", "2m", 0, 0.2454, 0], ["O", "2n", 0, 0.2519, 0.5], ["O", "2q", 0, 0, 0.2516], ["O", "2r", 0, 0.5, 0.2402], ["O", "4v", 0.5, 0.2505, 0.2505]], "relaxed_in": "r²SCAN+U (U = 2.4 eV on Ni and 1 eV on Cr)", "starting_structure": "a calculated one from the Materials Project"}, "values": {"refractive_index_at_long_wavelengths": 1.81, "electronic_permittivity": 3.29, "refractive_index_at_589_nm": 1.96, "refractive_index_at_589_nm_by_polarisation": {"along a": 1.78, "along b": 1.75, "along c": 2.29}, "birefringence_at_long_wavelengths": 0.226, "birefringence_at_589_nm": 0.545, "abbe_number": null, "onset_of_direct_absorption_at_1_per_μm_eV": 2.55, "onset_above_band_gap_eV": 0.06, "onset_of_direct_absorption_at_10_per_μm_eV": 2.56, "direct_absorption_at_589_nm_per_μm": 0, "efficiency_of_an_ideal_solar_cell_0.5_μm_thick_by_direct_absorption_percent": 9.9}, "ground_state": {"method": "r²SCAN+U", "program": "dft", "energy_above_hull_meV_per_atom": 56, "magnetic_order": "antiferromagnetic"}, "notes_on_the_results": {"notes": ["Every transition is moved up by 1.26 eV, which makes the least direct gap 2.55 eV, as in HSE06. The band gap in HSE06 is 2.50 eV, and without phonons nothing is absorbed between the two. The calculated cell, of 64 atoms, is nearly 32 copies of a smaller one, whose bands it folds together, so the least direct gap here may be an indirect gap of that smaller cell.", "The transition across r²SCAN+U's least direct gap is weak: its Kane energy 2|p|²/m is 0.90 eV, as a mean over polarisations (0.00 along a, 0.00 along b and 2.7 along c). No transition at that point up to 3.0 eV higher has a mean Kane energy of 1 eV. But absorption is strong just above that gap, so the transition across the least direct gap doesn't describe the edge.", "Some polarisation reaches 1 per μm at 2.55 eV, but from 3.39 to 3.55 eV none does, and only at 4.68 eV do they all. By axis, it is first reached at 2.62 eV along a, 4.68 eV along b and 2.55 eV along c. In between, the strongest absorption falls back to 0.02 per μm, at 3.46 eV.", "Up to 10 eV, the mean ε₂, smoothed by 0.1 eV, has peaks of 3.3 at 2.7 eV and 0.60 at 6.2 eV.", "The mean index rises by 0.9288 from 656 to 486 nm, for an Abbe number of 1.0, which doesn't count, since the crystal absorbs at or near those wavelengths.", "Sunlight (AM1.5G) offers 6.3 mA/cm² above the band gap of 2.50 eV, of which a film 500 nm thick on a mirror, with no reflection at its front, absorbs 4.9 by direct transitions. With only the radiative loss of a perfect absorber with that gap, a film's efficiency would be 9.9%.", "A weaker band lies below the main absorption, and the onset at 1 per μm may be either's.", "The remaining notes are on the crystal's structure and ground state.", "The lowest calculated mixture of competing phases rests on the fitted energy of Ni, with which that metal's compounds are usually off by 0.1 eV for each of its atoms, and seldom by over 0.3. Alloys and other metal-rich compounds of Ni are left out in r²SCAN+U, and one of them might lower the mixture."]}, "run_times": {"this_property": ["HSE06 single point with band energies (64 atoms, 8 k-points, bands at 4 k-points, spin-polarised): 35 s on 32 vCPUs (AMD EPYC).", "r²SCAN+U single point with independent-particle optics (64 atoms, 96 k-points, 48-point k-mesh for the optics, 437 bands, k·p interpolation between the k-points, spin-polarised): 3.9 min on 16 vCPUs (AMD EPYC).", "r²SCAN+U single point with independent-particle optics (64 atoms, 96 k-points, 1 k-point for the optics, 96 empty bands, spin-polarised): 1.8 min on 16 vCPUs (AMD EPYC).", "Together these used 1.8 vCPU-hours."]}}